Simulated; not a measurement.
{"molecule": "Ni(CO)2(NCMe)", "what": "The cross section and rate for the ionisation of (acetonitrile)dicarbonylnickel by electrons, with its polarisability, in the gas", "formula": "C4H3NNiO2", "ligands": {"CO": "carbonyl", "NCMe": "acetonitrile"}, "about": "Each species is calculated as one molecule in vacuum, in its lowest form found. Molecules are chosen to fill series, and some have never been made.", "note": "Ni(CO)2(NCMe) has 1 further Ni–C contact at a bonding distance (1.94 Å).", "series": ["The ions of Ni(CO)2L (L neutral), in the gas"], "method": {"structure": "The lowest form found of the neutral, a singlet, from starts that the learned potential OrbMol-v2 proposed. It was relaxed in ωB97X-D3(BJ), in PySCF.", "cross_section": "The binary-encounter-Bethe (BEB) model of Kim and Rudd (Phys. Rev. A 50, 3954), a formula with no fitted constant, on the binding and kinetic energies of Hartree–Fock orbitals from PySCF 2.15.1. Those are in def2-TZVP. The level with the largest share (36%) of the orbital that ωB97X-D3(BJ)'s ion lacks is moved to ωB97M-V's vertical ionisation energy, as is any that lies above that, and the others keep Hartree–Fock's energies, which are often too deep. The rates depend strongly on those levels, so they're rougher than the peak. It's the total over all the ions that a collision gives, but leaves out excitation followed by autoionisation. Orbitals of like energies are listed together. Atoms beyond Ne have that basis uncontracted, and SBKJC core potentials, after Huo and Kim (Chem. Phys. Lett. 319, 576). Ionisation from those cores is left out.", "on_G₀W₀'s_levels": "The same sum, on ωB97X-D3(BJ)'s orbitals in that basis, with their binding energies from PySCF's G₀W₀ (density-fitted, by analytic continuation), and with no level moved. Each estimates a band of the photoelectron spectrum, without spin–orbit coupling, though beyond about 20 eV a real band often breaks up into satellites. Levels that DFT puts deeper than 40 eV only keep DFT's energies, and are marked so. A level's make-up is Löwdin's, in the free atoms' orbitals.", "dipole_and_polarisability": "ωB97M-V without its VV10 term, in PySCF, with all electrons in x2c-TZVPPall and diffuse functions. The polarisability is the electronic part alone, from the dipole in small static fields."}, "checks_against_measurements": ["On 1 measured peak cross section of a transition metal's compound, BEB on Hartree–Fock's levels is off by 0.30 Å² (2.0%), but that is too few to judge. BEB on G₀W₀'s levels is off by 9.7%.", "The rates, and the cross sections away from the peak, aren't checked.", "On 23 measured first photoelectron bands of transition metals' compounds (mostly closed shells), G₀W₀ is off by a mean of 0.25 eV (2.6%) and at most 0.7 eV, which passes the limit of 5% that was set beforehand. Their deeper levels aren't checked.", "On 16 measured polarisabilities (of hydrides, halides, three metallocenes and OsO4), ωB97M-V is off by a mean of 0.31 Å³ (3.6%), which passes the limit of 6% that was set beforehand, as do its trends. It had no case like this one, so this counts as unchecked."], "doubts": ["Some of these results are doubtful; see the notes after them."], "vertical_ionisation_energy_eV": {"ωB97M-V": 7.92, "PBE0-D3(BJ)": 8.05, "r²SCAN-D4": 8.54, "B2GP-PLYP-D3(BJ)": 9.53, "CCSD(T)": 8.46}, "Hartree–Fock_orbitals_[binding_eV,kinetic_eV,electrons]": [[8.3, 119.5, 2], [11.3, 109.9, 2], [11.4, 135.4, 2, "moved to the ionisation energy"], [12.0, 202.9, 2], [12.6, 214.2, 2], [13.7, 147.6, 2], [13.8, 88.3, 2], [15.4, 61.4, 2], [16.5, 28.4, 2], [16.6, 36.9, 2], [17.3, 64.7, 2], [17.5, 54.9, 4], [18.0, 55.8, 4], [18.7, 50.8, 4], [22.0, 70.5, 2], [22.5, 69.6, 2], [27.5, 37.9, 2], [33.0, 57.5, 2], [41.5, 78.0, 4], [85.7, 125.7, 6], [131.6, 66.3, 2], [308.2, 436.0, 8], [423.3, 602.1, 2], [562.5, 794.4, 4]], "BEB_cross_section_Å²": {"8 eV": 0.00588, "10 eV": 0.29, "12 eV": 0.621, "15 eV": 1.32, "20 eV": 3.22, "30 eV": 7.32, "50 eV": 11.6, "70 eV": 13.2, "100 eV": 13.8, "200 eV": 12.3, "500 eV": 8.08, "1000 eV": 5.15}, "its_peak": {"eV": 102, "Å²": 13.8}, "BEB_rate_coefficient_for_Maxwellian_electrons_m³_per_s": {"kT = 2 eV": {"value": 3.5e-16, "with_the_methods'_highest_and_lowest_ionisation_energies": [1.7e-16, 3.5e-16]}, "kT = 3 eV": {"value": 2.2e-15, "with_the_methods'_highest_and_lowest_ionisation_energies": [1.4e-15, 2.2e-15]}, "kT = 5 eV": {"value": 1.3e-14, "with_the_methods'_highest_and_lowest_ionisation_energies": [1.1e-14, 1.3e-14]}, "kT = 10 eV": {"value": 7.4e-14, "with_the_methods'_highest_and_lowest_ionisation_energies": [6.7e-14, 7.4e-14]}}, "on_G₀W₀'s_levels": {"G₀W₀_levels_[binding_eV,kinetic_eV,electrons,make-up]": [[8.2, 145.9, 2, "52% Ni 3d"], [8.2, 201.2, 4, "82% Ni 3d"], [8.6, 208.6, 2, "90% Ni 3d"], [8.7, 172.0, 2, "68% Ni 3d"], [12.4, 56.6, 2, "42% N 2p, 35% C 2p"], [12.6, 59.3, 2, "46% N 2p, 27% C 2p"], [13.6, 56.9, 2, "42% N 2p, 23% C 2p"], [14.9, 74.9, 2, "33% C 2s, 25% C 2p"], [15.6, 41.1, 2, "51% C 2p"], [15.8, 28.4, 2, "62% C 2p, 26% H 1s"], [16.1, 55.0, 8, "65% O 2p, 30% C 2p"], [16.3, 50.1, 2, "34% C 2p, 24% O 2p"], [17.2, 43.7, 2, "50% C 2p"], [19.1, 69.2, 4, "49% O 2p, 22% C 2s"], [24.5, 39.2, 2, "47% C 2s, 25% H 1s"], [28.3, 58.5, 2, "41% N 2s, 30% C 2s"], [35.1, 79.2, 4, "57% O 2s"], [73.4, 125.4, 6, "99% Ni 3p", "DFT's"], [114.2, 66.0, 2, "97% Ni 3s", "DFT's"], [281.9, 435.4, 8, "99% C 1s", "DFT's"], [392.5, 601.4, 2, "100% N 1s", "DFT's"], [525.4, 793.7, 4, "100% O 1s", "DFT's"]], "BEB_cross_section_Å²": {"10 eV": 0.417, "12 eV": 0.942, "15 eV": 1.97, "20 eV": 4.81, "30 eV": 9.7, "50 eV": 14.5, "70 eV": 16.1, "100 eV": 16.6, "200 eV": 14.6, "500 eV": 9.46, "1000 eV": 6.01}, "its_peak": {"eV": 96, "Å²": 16.6}, "BEB_rate_coefficient_for_Maxwellian_electrons_m³_per_s": {"kT = 2 eV": 5.1e-16, "kT = 3 eV": 3.3e-15, "kT = 5 eV": 1.9e-14, "kT = 10 eV": 1e-13}, "agreement": "Its first level, at 8.17 eV, is 3% above ωB97M-V's vertical ionisation energy without its spin–orbit shift. Its peak is 20% above that on Hartree–Fock's levels, and its rate at kT = 3 eV is 47% above theirs."}, "in_ωB97M-V": {"dipole_moment_D": 2.69, "mean_polarisability_Å³": 13.0}, "atoms_in_ωB97X-D3(BJ)_Å": "Ni 0.000 0.000 0.000; C 0.127 0.127 1.816; O 0.194 0.239 2.941; C -0.317 1.552 -0.795; O -0.514 2.550 -1.304; C -0.065 -1.308 -2.893; C 0.083 -1.314 -1.422; N 0.280 -1.903 -0.403; H 0.659 -0.620 -3.332; H 0.091 -2.311 -3.292; H -1.065 -0.960 -3.156", "notes_on_the_results": {"doubts": ["ωB97M-V is 0.54 eV from CCSD(T) for the vertical ionisation energy, so the main value is unsure.", "CCSD(T) is unsure, since its triples move it by 0.87 eV for the vertical ionisation energy.", "The double hybrid lies 1.00 eV outside the other functionals' range for the vertical ionisation energy. Either side may be wrong, as where one determinant describes a species badly.", "The methods disagree on the form of Ni(CO)2(NCMe): another is lower in B2GP-PLYP-D3(BJ), by up to 0.22 eV."]}, "run_times": ["ωB97X-D3(BJ) relaxations of a neutral species, with its vibrations, and its single points in four functionals and with spin–orbit coupling, and its ions at that structure, its Hartree–Fock orbitals and its dipole in small fields, in PySCF (11 atoms): 1,675 s on 8 vCPUs (Intel Xeon).", "ωB97X-D3(BJ) single points of a neutral and its cation, with the neutral's Hartree–Fock orbitals and G0W0 levels, in PySCF (11 atoms): 188 s on 8 vCPUs (AMD EPYC)."]}